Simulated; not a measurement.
{"formula": "Sc2Mg2Ag3Zn", "space_group": "P-4m2", "property": "orbital make-up of the electronic states", "method": {"name": "r²SCAN, with Löwdin's projections of the states", "program": "our DFT code", "known_error": "In our tests on 61 crystals, our DFT code and VASP agreed within 0.05 eV on a centre and 1 point on a share nine times in ten, but another choice of orbitals often changes a share by 10 to 60% of itself, and typically moves a centre by 0.1 eV, or by 0.3 for an early metal's d and 0.7 for a metal's p."}, "notes": ["Our DFT code projects the states on free atoms' orbitals, made orthogonal by Löwdin's method, and our own script averages over energy, so counts and shares are approximate.", "A shell's centre is the mean energy of the middle 80% of its filled states, over all its element's atoms, and its marks are the means around their 10% and 90% points. Its count includes its share of the bonds, so a formally empty shell has one too.", "In our tests against measurement (in arXiv:1505.05245 and arXiv:2007.11150), r²SCAN put the d states of Zn and Cd 1.6 to 3.2 eV too high.", "Energies are from the Fermi level, and states are counted down to −12 eV, or −17 for Sc 3d and Zn 3d. A shell may have gaps between its marks, so its centre is a mean and needn't be a level. Weight in a distant band can pull a mark far out, and the centre too.", "Densities of states are of both spins, and are converged to about 5%, except beside narrow peaks and in dips. Those at the Fermi level are averaged over about 0.1 eV, so beside a steep edge they take in its tail.", "The rest of the states lies in shells that aren't named, such as most elements' outer s, or in no orbital, as between the atoms. Most metals' empty p shells aren't projected on, so their neighbours' counts and shares take in part of that weight.", "The d shell of Sc is wide enough to take in part of the neighbours' states, so its weight in the filled states and at the Fermi level can be too high."], "values": {"filled_shells": {"Sc 3d": {"electrons_per_atom": 2.2, "centre_eV": -1.6, "lower_mark_eV": -5.3, "upper_mark_eV": -0.2}, "Ag 4d": {"electrons_per_atom": 9.8, "centre_eV": -5.3, "lower_mark_eV": -5.8, "upper_mark_eV": -4.7}, "Zn 3d": {"electrons_per_atom": 10.0, "centre_eV": -7.34, "lower_mark_eV": -7.4, "upper_mark_eV": -7.3}}, "states_at_the_fermi_level_per_eV_per_atom": 0.6, "mean_states_per_eV_per_atom_in_ranges_from_the_fermi_level": {"−1.5 to 0 eV": 0.48, "−0.3 to 0 eV": 0.6, "0 to 0.3 eV": 0.56, "0 to 1.5 eV": 0.43}, "shares_at_the_fermi_level_percent": {"Sc 3d": 60, "Ag 4d": 4, "the rest": 36}, "states_at_the_fermi_level_per_eV_per_atom_of_its_element": {"Sc 3d": 1.44, "Ag 4d": 0.058, "Zn 3d": 0.011}}, "structure": {"cell": {"a": 4.712, "c": 6.69}, "sites": [["Sc", "2g", 0, 0.5, 0.2545], ["Mg", "2g", 0, 0.5, 0.7483], ["Ag", "1a", 0, 0, 0], ["Ag", "1b", 0.5, 0.5, 0], ["Ag", "1c", 0.5, 0.5, 0.5], ["Zn", "1d", 0, 0, 0.5]], "relaxed_in": "r²SCAN", "starting_structure": "a calculated one from the Open Quantum Materials Database"}, "ground_state": {"method": "r²SCAN", "program": "our DFT code", "energy_above_hull_meV_per_atom": 9, "magnetic_order": "none"}, "notes_on_the_results": {"notes": ["Within 1.5 eV of the Fermi level the density of states, per eV and atom and averaged over about 0.1 eV, is highest (0.61) at −0.20 eV. Within 1.5 eV of the Fermi level it is lowest (0.31) at +0.55 eV."]}, "run_times": {"this_property": ["Our DFT code, r²SCAN single point with density of states (8 atoms, 384 k-points, 1,960-point k-mesh for the density of states): 23 s on 16 vCPUs (AMD EPYC)."]}}